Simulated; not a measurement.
{"formula": "Li2CuHgF8", "space_group": "C2/m", "property": "Bader charges", "method": {"name": "r²SCAN, with Bader's analysis of the density", "program": "our DFT code", "known_error": "In our tests on over 100 crystals, our DFT code's and VASP's mean charges of an element differed by 0.01 e in the median, and by about 0.3 e at most, in perchlorates, where our DFT code's match a calculation with all the electrons."}, "notes": ["A Bader charge is not an oxidation state: in a salt it's usually smaller, and in an alloy it also counts how the atoms share the space.", "Our own script averages the atoms' charges, and gives any maximum of the density on a bond between two like atoms of a non-metal or metalloid to those atoms.", "The values leave out spin–orbit coupling.", "The remaining notes are on the crystal's structure and ground state.", "r²SCAN can choose the wrong magnetic order, or give one to a crystal that really has none."], "structure": {"cell": {"a": 6.586, "b": 6.391, "c": 6.734, "beta": 96.4}, "sites": [["Li", "4i", 0.4976, 0, 0.2369], ["Cu", "2a", 0, 0, 0], ["Hg", "2c", 0, 0, 0.5], ["F", "4g", 0, 0.2795, 0], ["F", "4h", 0, 0.3191, 0.5], ["F", "4i", 0.1995, 0, 0.2022], ["F", "4i", 0.2079, 0, 0.7533]], "relaxed_in": "r²SCAN", "starting_structure": "a calculated one from the Alexandria database"}, "values": {"mean_charges_e": {"Li": 0.93, "Cu": 1.63, "Hg": 1.61, "F": -0.64}, "mean_basin_volumes_Å3": {"Li": 3.1, "Cu": 7.7, "Hg": 16.1, "F": 13.8}}, "ground_state": {"method": "r²SCAN", "program": "our DFT code", "energy_above_hull_meV_per_atom": 53, "magnetic_order": "antiferromagnetic"}, "notes_on_the_results": {"notes": ["The remaining notes are on the crystal's structure and ground state.", "At its size, the gap in r²SCAN is typically 20 to 40% too narrow, by our tests, and can be under half the real one."]}, "run_times": {"this_property": ["Our DFT code, r²SCAN single point with Bader charges (24 atoms, 144 k-points, spin-polarised): 80 s on 16 vCPUs (Intel Xeon)."]}}